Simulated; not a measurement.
{"formula": "Y2PdPt3Al4", "space_group": "P-4m2", "property": "relaxed structure and formation energy", "method": {"name": "r²SCAN", "program": "dft", "known_error": "On alloys and other crystals with few anions or none in our tests, it missed measured formation enthalpies by 0.05 eV per atom and volumes by 1.5% on average. Its competing phases and elements may have used any of our builds. Put on one zero, their energies agreed within 0.13 meV per atom in nine of ten, but about one magnetic run in fifty ended in another state."}, "notes": ["The values with spin–orbit coupling rest on a further run, with no atom moved. All the others leave it out.", "The hull is built from a list of measured and predicted phases of these elements, in the same method. Most of those were relaxed by a learned potential and then loosely by DFT, which in a few left the potential's cell as it was.", "In our tests the cohesive energies of 22 transition metals missed by 0.4 eV per atom on average, and a compound carries its elements' errors in proportion.", "The states at the Fermi level are averaged over about 0.1 eV.", "A label such as Pt1 counts that element's sites, in the structure's order.", "The formation energy is relative to hcp Y (ferromagnetic in r²SCAN, unlike the real metal; the moments lower that metal by about 40 meV per Y atom), fcc Pd (ferromagnetic in r²SCAN, unlike the real metal; the moments lower that metal by about 10 meV per Pd atom), fcc Pt and fcc Al.", "Our list of phases has no other structure of this formula, so none was compared."], "values": {"formation_energy_eV_per_atom": -1.152, "energy_above_hull_meV_per_atom": 14, "cohesive_energy_eV_per_atom": 5.53, "band_gap_eV": 0.0, "states_at_fermi_level_per_eV_per_atom": 0.7, "unenhanced_sommerfeld_coefficient_mJ_per_K2_per_mol_of_atoms": 1.65, "density_g_per_cm3": 8.88, "volume_Å3_per_atom": 18.28, "magnetic_order": "none", "formation_energy_with_spin_orbit_eV_per_atom": -1.147, "band_gap_with_spin_orbit_eV": 0.0, "states_at_fermi_level_with_spin_orbit_per_eV_per_atom": 0.68, "dimensions_of_bonding": 3, "is_polar": false, "nearest_neighbours_Å": {"Pt–Al": 2.44, "Pd–Al": 2.49, "Y–Pt": 3.19}, "neighbours": {"Y": "6 Pt (4 at 3.19 and 2 at 3.36 Å), 8 Al (4 at 3.24 and 4 at 3.32 Å) and 2 Pd at 3.36 Å", "Pd": "4 Al at 2.49 Å, 4 Pt at 2.97 Å and 4 Y at 3.36 Å [distorted cuboctahedron]", "Pt1": "4 Al at 2.49 Å, 4 Pd at 2.97 Å and 4 Y at 3.36 Å [distorted cuboctahedron]", "Pt2": "5 Al (1 at 2.44 and 4 at 2.53 Å) and 4 Y at 3.19 Å", "Al1 and Al2": "4 Pt at 2.53 Å, 4 Al at 2.97 Å and 4 Y at 3.32 Å [distorted cuboctahedron]", "Al3": "3 Pt (1 at 2.44 and 2 at 2.49 Å), 2 Pd at 2.49 Å and 4 Y at 3.24 Å"}, "lowest_mixture_of_other_formulas": [{"formula": "Y3Pt5Al6", "space_group": "Immm", "share_of_atoms": 0.35, "formation_energy_eV_per_atom": -1.199, "structure_is_from": "our own calculations"}, {"formula": "Y2Pt4Al3", "space_group": "Cmce", "share_of_atoms": 0.225, "formation_energy_eV_per_atom": -1.257, "structure_is_from": "Alexandria"}, {"formula": "YPtAl", "space_group": "Pnma", "share_of_atoms": 0.225, "formation_energy_eV_per_atom": -1.241, "structure_is_from": "the Materials Project"}, {"formula": "PdAl", "space_group": "P2_13", "share_of_atoms": 0.2, "formation_energy_eV_per_atom": -0.926, "structure_is_from": "the Materials Project"}], "energy_above_that_mixture_meV_per_atom": 14}, "structure": {"cell": {"a": 4.2, "c": 10.367}, "sites": [["Y", "2g", 0, 0.5, 0.2525], ["Pd", "1a", 0, 0, 0], ["Pt", "1b", 0.5, 0.5, 0], ["Pt", "2g", 0, 0.5, 0.6362], ["Al", "1c", 0.5, 0.5, 0.5], ["Al", "1d", 0, 0, 0.5], ["Al", "2g", 0, 0.5, 0.8715]], "relaxed_in": "r²SCAN", "before_relaxation": {"source": "a calculated one from the Alexandria database", "space_group": "P-4m2", "cell": {"a": 4.136, "c": 10.833}, "sites": [["Y", "2g", 0, 0.5, 0.2552], ["Pd", "1a", 0, 0, 0], ["Pt", "1b", 0.5, 0.5, 0], ["Pt", "2g", 0, 0.5, 0.6382], ["Al", "1c", 0.5, 0.5, 0.5], ["Al", "1d", 0, 0, 0.5], ["Al", "2g", 0, 0.5, 0.8681]]}}, "notes_on_the_results": {"notes": ["DFT reaches this structure both by itself and after a learned potential has taken the relaxation's first steps. No distortion of lower symmetry was looked for, except any that an order of spins or orbitals brings, so the crystal may be unstable against one.", "No lower state came from starting with parallel or opposed spins."]}, "run_times": {"relaxation_and_ground_state": ["The learned potential PET-MAD, first guess at the structure, which DFT may not use (10 atoms): 15 s on 4 vCPUs (AMD EPYC).", "r²SCAN single point, 9 runs (10 atoms): from 11 s (196 k-points, light settings) to 29 s (196 k-points, spin-polarised, light settings) on 4 vCPUs (AMD EPYC), summing to 2.8 min.", "r²SCAN single point, 4 runs (20 atoms, spin-polarised, light settings): from 18 s (98 k-points) to 22 s (108 k-points) on 16 vCPUs (AMD EPYC), summing to 80 s.", "r²SCAN relaxation, 2 runs (10 atoms): 19 s (100 k-points, 5 steps) and 26 s (196 k-points, 6 steps) on 4 vCPUs (AMD EPYC).", "r²SCAN relaxation (10 atoms, 486 k-points, 6 steps): 20 s on 16 vCPUs (AMD EPYC).", "r²SCAN single point with band energies (10 atoms, 256 k-points, bands at 126 k-points): 11 s on 16 vCPUs (AMD EPYC).", "r²SCAN single point with density of states (10 atoms, 147 k-points, 1,176-point k-mesh for the density of states): 24 s on 4 vCPUs (AMD EPYC).", "r²SCAN+SOC single point with density of states (10 atoms, 147 k-points, 1,176-point k-mesh for the density of states): 33 s on 16 vCPUs (AMD EPYC).", "Together these used 55 vCPU-minutes."]}}